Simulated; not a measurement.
{"formula": "CaLa6Y", "space_group": "P4/mmm", "property": "Bader charges", "method": {"name": "r²SCAN, with Bader's analysis of the density", "program": "our DFT code", "known_error": "In our tests on over 100 crystals, our DFT code's and VASP's mean charges of an element differed by 0.01 e in the median, and by about 0.3 e at most, in perchlorates, where our DFT code's match a calculation with all the electrons."}, "notes": ["Sites are numbered by element in the order of the structure's list, and are given only where an element's atoms differ by 0.05 e or more.", "A Bader charge is not an oxidation state: in a salt it's usually smaller, and in an alloy it also counts how the atoms share the space.", "Our own script averages the atoms' charges, and gives any maximum of the density on a bond between two like atoms of a non-metal or metalloid to those atoms.", "The remaining notes are on the crystal's structure and ground state.", "r²SCAN can give a metal moments that are too large, or that the real one lacks, and can choose the wrong order."], "caution": "Some of these results are doubtful; see the notes after them.", "values": {"mean_charges_e": null}, "structure": {"cell": {"a": 5.342, "c": 10.894}, "sites": [["Ca", "1a", 0, 0, 0], ["La", "1c", 0.5, 0.5, 0], ["La", "1d", 0.5, 0.5, 0.5], ["La", "4i", 0, 0.5, 0.2593], ["Y", "1b", 0, 0, 0.5]], "relaxed_in": "r²SCAN", "starting_structure": "a calculated one from the Alexandria database"}, "ground_state": {"method": "r²SCAN", "program": "our DFT code", "energy_above_hull_meV_per_atom": 12, "magnetic_order": "antiferromagnetic"}, "notes_on_the_results": {"notes": ["A run for this analysis departs from the ground state's: the energy differs by over 25 meV per atom and a moment differs by 0.75 μB. So one of the two isn't converged, or they are in different states. For that reason its figures, which follow, don't count as the crystal's values.", "Bader charges, in e, as each element's mean: Ca +1.01, La −0.20 and Y +0.16.", "Where an element's atoms differ, their charges by site are: La1 −0.32, La2 −0.01 and La3 −0.21.", "The atoms' regions have mean volumes, in Å³, of: Ca 20.1, La 42.8 and Y 33.8."]}, "run_times": {"this_property": ["Our DFT code, r²SCAN single point with Bader charges, 2 runs (16 atoms, 147 k-points, spin-polarised): 46 to 48 s each on 16 vCPUs (AMD EPYC)."]}}